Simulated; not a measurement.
{"formula": "BaGa4O7", "space_group": "C2/c", "property": "Seebeck coefficient against doping and temperature", "of": {"carriers": "holes"}, "method": {"name": "Boltzmann equation at a constant relaxation time, on r²SCAN's bands with spin–orbit coupling", "program": "The DFT code and BoltzTraP2 26.3.1", "known_error": "In our only tests with gaps over 1 eV in r²SCAN, on three oxides and TiCoSb, whose gaps reach 2.2 eV, it fell short of all 14 measured coefficients, typically by a third."}, "notes": ["BoltzTraP2 interpolated the bands from 182 k-points that symmetry leaves distinct, and misses further points near the edges by about 1 meV.", "Each mass is that of one parabolic band with as many holes and the same conductivity or Seebeck coefficient.", "While one sign of carrier conducts, the coefficient depends on how the relaxation time changes with energy, and not on its length. The second set of values has scattering in proportion to the density of states, which in doped crystals missed measurements by more, nearly always falling short, and sometimes had the wrong sign.", "The highest power factor is sought among the dopings of 10¹⁷ to 10²¹ per cm³ that give the coefficient the carriers' own sign, and leave the Fermi level within 0.5 eV of the gap.", "Doping only moves the Fermi level in the static crystal's bands, which is crude at 10²¹ per cm³. Phonon drag and polarons are left out, and whether the crystal can be so doped or so heated isn't calculated.", "The remaining notes are on the crystal's structure and ground state.", "The gap in r²SCAN is typically 20 to 30% too narrow, by our tests."], "caution": "Some of these results are doubtful; see the notes after them.", "structure": {"cell": {"a": 13.663, "b": 9.41, "c": 5.786, "beta": 104.59}, "sites": [["Ba", "4e", 0, 0.1914, 0.25], ["Ga", "8f", 0.1211, 0.4362, 0.7788], ["Ga", "8f", 0.1736, 0.0871, 0.7945], ["O", "4e", 0, 0.4774, 0.25], ["O", "8f", 0.1221, 0.0367, 0.0458], ["O", "8f", 0.1274, 0.2585, 0.6693], ["O", "8f", 0.1861, 0.4401, 0.1078]], "relaxed_in": "r²SCAN", "starting_structure": "a calculated one from the Materials Project"}, "values": {"net_doping_per_cm3": [1e+18, 1e+19, 1e+20, 1e+21], "seebeck_coefficient_microvolt_per_K": {"300 K": [688, 490, 289, 74], "600 K": [717, 518, 318, 106], "900 K": [732, 534, 334, 124]}, "seebeck_coefficient_with_scattering_by_density_of_states_microvolt_per_K": {"300 K": [728, 529, 329, 106], "600 K": [753, 554, 354, 137], "900 K": [764, 565, 365, 150]}, "seebeck_coefficient_by_axis_microvolt_per_K": {"best conducting": {"300 K": [688, 490, 289, 74], "600 K": [717, 518, 318, 106], "900 K": [732, 534, 334, 123]}, "second": {"300 K": [607, 408, 207, 92], "600 K": [647, 448, 248, 144], "900 K": [798, 602, 405, 218]}, "third": {"300 K": [697, 498, 299, -3], "600 K": [743, 545, 346, 50], "900 K": [693, 497, 300, 141]}}, "conductivity_over_relaxation_time_1e18_per_ohm_m_s": {"300 K": [0.011, 0.11, 1.1, 11], "600 K": [0.011, 0.11, 1.1, 10], "900 K": [0.01, 0.1, 1.0, 9.9]}, "conductivity_over_relaxation_time_by_axis_1e18_per_ohm_m_s": {"best conducting": {"300 K": [0.034, 0.34, 3.3, 32], "600 K": [0.032, 0.32, 3.2, 31], "900 K": [0.031, 0.31, 3.1, 30]}, "second": {"300 K": [0.00011, 0.001, 0.0095, 0.034], "600 K": [5.5e-05, 0.00055, 0.0052, 0.039], "900 K": [4.1e-05, 0.00041, 0.0041, 0.048]}, "third": {"300 K": [3.2e-05, 0.00032, 0.0032, 0.033], "600 K": [3.5e-05, 0.00035, 0.0035, 0.028], "900 K": [4e-05, 0.0004, 0.0038, 0.027]}}, "fermi_level_below_the_valence_band_top_eV": {"300 K": [-0.16, -0.1, -0.04, 0.06], "600 K": [-0.35, -0.23, -0.11, 0.06], "900 K": [-0.55, -0.37, -0.18, 0.05]}, "conductivity_mass_in_electron_masses": {"300 K": [2.5, 2.5, 2.5, 2.6], "600 K": [2.6, 2.6, 2.6, 2.7], "900 K": [2.7, 2.7, 2.7, 2.8]}, "seebeck_mass_in_electron_masses": {"300 K": [4.5, 4.5, 4.3, 2.5], "600 K": [2.8, 2.8, 2.7, 1.9], "900 K": [2.1, 2.1, 2.1, 1.6]}, "highest_power_factor_over_relaxation_time_1e10_W_per_m_K2_s": {"300 K": 12, "600 K": 16, "900 K": 18}, "doping_at_that_power_factor_per_cm3": {"300 K": 3e+20, "600 K": 4e+20, "900 K": 5e+20}, "seebeck_coefficient_at_that_power_factor_microvolt_per_K": {"300 K": 189, "600 K": 187, "900 K": 190}, "gap_of_these_bands_eV": 3.09}, "ground_state": {"method": "r²SCAN", "program": "dft", "energy_above_hull_meV_per_atom": 23, "magnetic_order": "none"}, "notes_on_the_results": {"notes": ["The bands have a gap of 3.09 eV, against a gap of 3.09 eV without spin–orbit coupling.", "Within 0.3 eV of their top, the valence bands have maxima at the zone-boundary point k = (1, 0, 0) (one valley). Here k is in the reciprocal axes of the conventional cell. Valleys with a barrier of under 15 meV between them count as one.", "The values without an axis are for grains of all orientations side by side. In so low a symmetry the axes are the conductivity's principal ones, which are found anew at each doping and temperature. It can conduct under 5% as well along the second and along the third as it does at best, so the coefficient there is of little use.", "The remaining notes are on the crystal's structure and ground state.", "The crystal lies 23 meV per atom above another structure of this formula, one built by analogy with a form of BaFe₄O₇, in space group P6_3/m."]}, "run_times": {"this_property": ["r²SCAN+SOC single point with band energies, 3 runs (24 atoms, 30 k-points): from 37 s (bands at 33 k-points) to 2.7 min (bands at 144 k-points) on 16 vCPUs (Intel Xeon), summing to 4.1 min.", "BoltzTraP2, band interpolation and Boltzmann transport (24 atoms, 14 bands, 182 irreducible k-points): 7 s on 4 vCPUs (AMD EPYC).", "BoltzTraP2, band interpolation and search for valleys (24 atoms, 14 bands, 182 irreducible k-points): 3 s on 4 vCPUs (AMD EPYC).", "Together these used 66 vCPU-minutes."]}}